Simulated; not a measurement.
{"material": "amorphous In₃₉Sn₃₉Ge₂₂ oxide", "nominal_atomic_percent": {"Ge": 7.84, "In": 13.9, "O": 64.35, "Sn": 13.9}, "how_its_cells_were_made": "The learned potential PET-MAD-S 1.6 cooled 6 melts of about 101 atoms (starting temperature 3300 to 3900 K) at 73 to 86 K/ps, with its pressure corrected to DFT's, to 45% of their starting temperature, and then to 300 K in a few ps. VASP, in r²SCAN+rVV10 without spin, then relaxed each glass's atoms and volume at 0 K. Springs kept the hot anions from pairing. So fast a quench leaves more disorder than a real glass has, and the composition may really crystallise or unmix.", "cell": "Number 2 of 6. One cell's values scatter about the glass's.", "atoms_in_the_cell": {"Ge": 8, "In": 14, "O": 65, "Sn": 14}, "structure": {"method": "A learned potential's quench, last relaxed in r²SCAN+rVV10 by our DFT code.", "cubic_cell_side_angstrom": 11.057, "positions_angstrom": {"Ge": [[0.43, 3.42, 2.6], [4.37, 11.01, 0.81], [2.42, 7.02, 6.14], [0.77, 3.4, 8.55], [5.82, 3.49, 4.84], [2.77, 0.95, 7.56], [6.37, 0.14, 5.03], [10.66, 7.61, 8.87]], "In": [[0.44, 9.87, 6.71], [8.44, 6.18, 9.74], [7.95, 9.04, 7.4], [5.83, 3.79, 9.97], [9.99, 9.57, 0.37], [2.96, 1.21, 3.94], [4.0, 7.26, 1.28], [7.52, 7.15, 4.65], [5.33, 2.64, 1.89], [10.98, 6.4, 4.8], [6.85, 5.56, 1.4], [11.05, 1.74, 5.53], [5.67, 8.01, 9.89], [3.48, 5.02, 3.72]], "O": [[1.2, 8.89, 0.66], [6.38, 5.76, 10.43], [2.14, 10.37, 8.01], [10.55, 10.27, 2.27], [6.86, 10.77, 6.66], [4.16, 3.29, 0.15], [5.47, 10.09, 10.49], [8.74, 8.68, 5.5], [2.14, 1.22, 5.92], [2.81, 7.76, 2.91], [8.19, 10.69, 8.97], [5.39, 3.61, 7.91], [10.9, 8.07, 3.62], [9.9, 7.74, 10.46], [2.42, 5.9, 7.45], [2.99, 0.11, 10.79], [2.07, 2.2, 8.58], [4.71, 10.88, 4.59], [2.87, 5.92, 0.13], [5.99, 0.75, 1.19], [1.0, 2.17, 3.7], [0.88, 7.87, 6.17], [9.25, 5.54, 5.49], [10.07, 8.93, 7.9], [6.24, 1.73, 9.61], [7.14, 4.25, 5.82], [11.06, 10.68, 10.0], [10.4, 2.87, 9.48], [4.57, 9.61, 1.96], [10.85, 0.76, 7.38], [9.59, 2.85, 2.36], [2.11, 4.21, 2.34], [6.69, 7.18, 6.51], [6.1, 7.66, 0.99], [3.57, 8.21, 10.28], [7.45, 10.75, 3.72], [3.71, 8.12, 5.82], [9.05, 5.12, 0.38], [6.99, 3.45, 0.72], [7.72, 4.9, 8.24], [10.67, 10.74, 4.99], [10.71, 4.79, 3.43], [7.84, 5.71, 3.18], [8.32, 2.19, 7.77], [4.76, 6.49, 8.54], [4.47, 0.82, 7.59], [4.29, 2.97, 3.89], [6.82, 3.25, 3.39], [1.6, 4.59, 9.56], [10.18, 6.02, 8.42], [7.5, 7.97, 9.08], [9.28, 2.78, 5.23], [4.82, 5.49, 2.23], [8.88, 1.34, 10.86], [6.14, 1.86, 5.58], [7.96, 9.94, 0.78], [2.3, 10.2, 3.82], [0.01, 3.65, 6.98], [5.82, 8.28, 3.81], [1.34, 7.95, 9.07], [0.47, 3.2, 0.8], [4.84, 4.95, 5.4], [1.99, 5.87, 4.85], [8.32, 8.31, 2.86], [3.66, 1.2, 1.99]], "Sn": [[8.96, 4.0, 6.92], [3.99, 9.04, 4.07], [8.75, 4.07, 3.81], [6.29, 1.68, 7.64], [1.91, 9.75, 10.0], [1.19, 9.09, 2.6], [2.85, 6.5, 9.27], [7.11, 0.22, 10.6], [6.69, 9.22, 2.18], [9.71, 0.95, 8.96], [2.33, 3.99, 0.34], [9.28, 3.18, 0.38], [9.44, 9.64, 3.88], [5.95, 5.47, 7.17]]}}, "density": {"method": "The volume that VASP's r²SCAN+rVV10 gave after the learned potential's quench.", "known_error": "It was 4% from the measured density (root mean square) in 45 oxide glasses and dense films.", "g_per_cm3": 6.01}, "thermal_conductivity": {"method": "Calculated by the harmonic theory of Allen and Feldman, in r²SCAN+rVV10 without spin, by our plane-wave PAW DFT code. That relaxed the cell's atoms again at its volume, to 0.003 eV/Å, and found its force constants by perturbation theory, at 500 eV and Γ. They were interpolated to 4×4×4 wavevectors, with the long-ranged forces of the Born charges. A mode's diffusivity sums its couplings to the others by the heat flux, and we gave that sum's delta function a Gaussian's standard deviation of 1 meV, which is four spacings of the lower half of the modes. The modes have Bose–Einstein statistics, and the structure is frozen at every temperature. Anharmonicity, the long free paths of sound waves, any electrons' heat and a film's interfaces are left out.", "known_error": "It usually reads low, and it failed its check on films. For about 55 bulk oxide glasses at room temperature, it gave a median 0.8 of the measured value, and 0.65 to 1.1 for eight in ten. About a quarter of those were measured as diffusivities, which we multiplied by our own heat capacities. For 19 oxide and nitride films the median was 0.8 too, but that range was 0.5 to 1.6, and it predicted the changes between one laboratory's films no better than assuming none. In–Zn and In–Ga–Zn oxides read 0.45 to 0.75, and no oxide of Hf or Zr could be checked. Other temperatures are nearly unchecked, and the cold values can be much lower still, as Si₃N₄'s was at 100 K.", "at_300_k_w_per_m_k": 0.705, "along_x_y_and_z_at_300_k_w_per_m_k": [0.723, 0.607, 0.786], "by_temperature_w_per_m_k": {"100 K": 0.401, "150 K": 0.523, "200 K": 0.606, "250 K": 0.664, "300 K": 0.705, "400 K": 0.756, "500 K": 0.784, "600 K": 0.801}}, "dielectric_response": {"method": "Perturbation theory in r²SCAN+rVV10 by our DFT code, on a shifted 2×2×2 mesh, with the ions' part from the harmonic modes at Γ. One soft mode can dominate that part in a cell.", "known_error": "These weren't themselves checked against measurements. In 356 oxide cells both constants were a median 2% above those of a method in VASP, whose static constant erred by about 25% against measured oxides. That one was 1.6 to 1.8 times too high for five of nine films with much La or Zr, and only 0.4 to 0.6 of the four highest measured constants, those of Nb₂O₅, SrTa₂O₆, LaLuO₃ and a bismuth borate.", "electronic_dielectric_constant": 3.93, "static_dielectric_constant": 11.9, "mean_born_charges_e": {"Ge": 3.49, "In": 3.3, "O": -2.01, "Sn": 4.05}}, "run_times": ["r²SCAN+rVV10 relaxation, perturbation theory with a field and Allen–Feldman sums in our DFT code (101 atoms): 675 s on 16 vCPUs (AMD EPYC)."]}